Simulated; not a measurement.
{"formula": "Rh2AgB", "space_group": "P-3m1", "property": "Bader charges", "method": {"name": "r²SCAN, with Bader's analysis of the density", "program": "our DFT code", "known_error": "In our tests on over 100 crystals, our DFT code's and VASP's mean charges of an element differed by 0.01 e in the median, and by about 0.3 e at most, in perchlorates, where our DFT code's match a calculation with all the electrons."}, "notes": ["A Bader charge is not an oxidation state: in a salt it's usually smaller, and in an alloy it also counts how the atoms share the space.", "Our own script averages the atoms' charges, and gives any maximum of the density on a bond between two like atoms of a non-metal or metalloid to those atoms.", "Electrons between the atoms, as in an electride, count as an atom's unless the density has a maximum there."], "structure": {"cell": {"a": 2.982, "c": 6.871}, "sites": [["Rh", "2d", "1/3", "2/3", 0.3281], ["Ag", "1a", 0, 0, 0], ["B", "1b", 0, 0, 0.5]], "relaxed_in": "r²SCAN", "starting_structure": "a calculated one from the Alexandria database"}, "values": {"mean_charges_e": {"Rh": -0.14, "Ag": 0.03, "B": 0.26}, "mean_basin_volumes_Å3": {"Rh": 15.1, "Ag": 16.9, "B": 5.8}}, "ground_state": {"method": "r²SCAN", "program": "our DFT code", "energy_above_hull_meV_per_atom": 63, "magnetic_order": "none"}, "run_times": {"this_property": ["Our DFT code, r²SCAN single point with Bader charges (4 atoms, 4,608 k-points): 22 s on 4 vCPUs (AMD EPYC)."]}}